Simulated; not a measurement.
{"formula": "Ag2PbO2", "space_group": "C2/c", "property": "Seebeck coefficient against doping and temperature", "of": {"carriers": "holes"}, "method": {"name": "Boltzmann equation at a constant relaxation time, on HSE06's bands with spin–orbit coupling, as our own script fitted them to its levels and r²SCAN's", "program": "The DFT code and BoltzTraP2 26.3.1", "known_error": "In our only tests with gaps over 1 eV in r²SCAN, on three oxides and TiCoSb, whose gaps reach 2.2 eV, it fell short of all 14 measured coefficients, typically by a third."}, "notes": ["BoltzTraP2 interpolated the bands from 506 k-points that symmetry leaves distinct, and misses further points near the edges by about 1 meV.", "Each mass is that of one parabolic band with as many holes and the same conductivity or Seebeck coefficient.", "The values without an axis are for grains of all orientations side by side. In so low a symmetry the axes are the conductivity's principal ones, which are found anew at each doping and temperature.", "While one sign of carrier conducts, the coefficient depends on how the relaxation time changes with energy, and not on its length. The second set of values has scattering in proportion to the density of states, which in doped crystals missed measurements by more, nearly always falling short, and sometimes had the wrong sign.", "The highest power factor is sought among the dopings of 10¹⁷ to 10²¹ per cm³ that give the coefficient the carriers' own sign, and leave the Fermi level within 0.5 eV of the gap.", "Doping only moves the Fermi level in the static crystal's bands, which is crude at 10²¹ per cm³. Phonon drag and polarons are left out, and whether the crystal can be so doped or so heated isn't calculated.", "The remaining notes are on the crystal's structure and ground state.", "r²SCAN puts Cu's and Ag's filled d levels too high, so such a compound's gap is typically 0.8 to 1.5 eV too narrow, and can close."], "caution": "The crystal's structure or ground state is in some doubt; see the notes after the results.", "values": {"net_doping_per_cm3": [1e+18, 1e+19, 1e+20, 1e+21], "seebeck_coefficient_microvolt_per_K": {"300 K": [632, 434, 240, 72], "600 K": [710, 511, 314, 129], "900 K": [755, 557, 360, 169]}, "seebeck_coefficient_with_scattering_by_density_of_states_microvolt_per_K": {"300 K": [583, 386, 201, 46], "600 K": [666, 468, 271, 80], "900 K": [707, 509, 311, 116]}, "seebeck_coefficient_by_axis_microvolt_per_K": {"best conducting": {"300 K": [631, 433, 240, 68], "600 K": [704, 506, 309, 120], "900 K": [746, 547, 349, 156]}, "second": {"300 K": [624, 427, 234, 75], "600 K": [715, 517, 321, 144], "900 K": [773, 575, 378, 192]}, "third": {"300 K": [652, 454, 259, 93], "600 K": [743, 545, 348, 165], "900 K": [792, 594, 396, 205]}}, "conductivity_over_relaxation_time_1e18_per_ohm_m_s": {"300 K": [0.027, 0.27, 2.6, 24], "600 K": [0.024, 0.24, 2.3, 21], "900 K": [0.019, 0.19, 1.9, 17]}, "conductivity_over_relaxation_time_by_axis_1e18_per_ohm_m_s": {"best conducting": {"300 K": [0.06, 0.6, 6.0, 54], "600 K": [0.052, 0.52, 5.2, 45], "900 K": [0.042, 0.41, 4.1, 35]}, "second": {"300 K": [0.014, 0.14, 1.3, 12], "600 K": [0.012, 0.12, 1.2, 11], "900 K": [0.011, 0.11, 1.0, 9.6]}, "third": {"300 K": [0.0058, 0.058, 0.59, 6.6], "600 K": [0.0063, 0.063, 0.63, 6.6], "900 K": [0.0061, 0.061, 0.61, 6.1]}}, "fermi_level_below_the_valence_band_top_eV": {"300 K": [-0.13, -0.07, 0.0, 0.12], "600 K": [-0.31, -0.19, -0.06, 0.09], "900 K": [-0.51, -0.34, -0.15, 0.05]}, "conductivity_mass_in_electron_masses": {"300 K": [1.1, 1.1, 1.1, 1.2], "600 K": [1.2, 1.2, 1.2, 1.4], "900 K": [1.5, 1.5, 1.5, 1.7]}, "seebeck_mass_in_electron_masses": {"300 K": [2.9, 2.9, 2.9, 2.5], "600 K": [2.7, 2.7, 2.6, 2.5], "900 K": [2.5, 2.5, 2.5, 2.4]}, "highest_power_factor_over_relaxation_time_1e10_W_per_m_K2_s": {"300 K": 18, "600 K": 37, "900 K": 49}, "doping_at_that_power_factor_per_cm3": {"300 K": 3e+20, "600 K": 6e+20, "900 K": 9e+20}, "seebeck_coefficient_at_that_power_factor_microvolt_per_K": {"300 K": 153, "600 K": 169, "900 K": 178}, "gap_of_these_bands_eV": 2.18}, "structure": {"cell": {"a": 9.174, "b": 8.901, "c": 6.084, "beta": 134.66}, "sites": [["Ag", "4a", 0, 0, 0], ["Ag", "4c", 0.25, 0.25, 0], ["Pb", "4e", 0, 0.3811, 0.25], ["O", "8f", 0.1915, 0.4451, 0.1209]], "relaxed_in": "r²SCAN", "starting_structure": "a measured one from the Crystallography Open Database"}, "ground_state": {"method": "r²SCAN", "program": "dft", "energy_above_hull_meV_per_atom": 0, "magnetic_order": "none"}, "notes_on_the_results": {"notes": ["The bands are r²SCAN's, corrected by a fit to HSE06's own levels at 52 k-points. Near the edges the fit misses a point that is left out of it by about 10 meV, on average.", "The bands have a gap of 2.18 eV, against a gap of 1.51 eV in r²SCAN with spin–orbit coupling.", "Within 0.3 eV of their top, the valence bands have maxima at a point near k = (0.56, 0, −0.14) (2 valleys), at the zone-boundary point k = (0.5, 0.5, −0.5) (2 valleys, 0.18 eV lower) and at the zone-boundary point k = (0.5, 0.5, 0) (2 valleys, 0.20 eV lower). Here k is in the reciprocal axes of the conventional cell. Valleys with a barrier of under 15 meV between them count as one.", "The remaining notes are on the crystal's structure and ground state.", "Its cell's a ends 6% longer than in the measured structure from which it began, which is beyond the usual error."]}, "run_times": {"this_property": ["r²SCAN+SOC single point with band energies, 9 runs (10 atoms, 60 k-points): from 9 s (bands at 10 k-points) to 33 s (bands at 79 k-points) on 16 vCPUs, summing to 2.7 min.", "Gaussian-process model of a hybrid's correction to the bands, 4 runs: 2 to 3 s each on 4 vCPUs (AMD EPYC), summing to 10 s.", "HSE06+SOC single point with band energies, 3 runs (10 atoms, 3×3×3 k-mesh, light settings): from 60 s to 87 s (both of those: bands at 12 k-points) on 16 vCPUs, summing to 3.8 min.", "BoltzTraP2, band interpolation and Boltzmann transport (10 atoms, 7 bands, 506 irreducible k-points): 9 s on 4 vCPUs (AMD EPYC).", "BoltzTraP2, band interpolation and search for valleys (10 atoms, 7 bands, 506 irreducible k-points): 6 s on 4 vCPUs (AMD EPYC).", "Together these used 1.8 vCPU-hours."]}}